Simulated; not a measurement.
{"formula": "Zr5Ti", "space_group": "P-62m", "property": "electric field gradients and quadrupole couplings", "method": {"name": "r²SCAN", "program": "dft", "known_error": "In our tests on 74 crystals, 83 quadrupole couplings of various elements lay typically 10% from the measured ones, and within 25% four times in five, though small ones can be far off."}, "notes": ["The gradients are for atoms at rest. Vzz is the tensor's principal value of largest size. A coupling is the size of eQVzz/h, for the isotope's tabulated quadrupole moment Q (Stone, IAEA, INDC(NDS)-0833, 2021). A site's number counts its element's sites in the structure's order."], "caution": "Some of these results are doubtful; see the notes after them.", "structure": {"cell": {"a": 5.546, "c": 5.056}, "sites": [["Zr", "2c", "1/3", "2/3", 0], ["Zr", "3g", 0.3184, 0, 0.5], ["Ti", "1a", 0, 0, 0]], "relaxed_in": "r²SCAN", "starting_structure": "a calculated one from the Alexandria database"}, "values": {"sites": {"Zr1": {"Vzz_1e21_V_per_m2": 6.12, "asymmetry": 0.0, "isotope": "91Zr", "quadrupole_coupling_size_MHz": 26.1, "highest_NQR_line_MHz": 7.82}, "Zr2": {"Vzz_1e21_V_per_m2": 3.49, "asymmetry": 0.33, "isotope": "91Zr", "quadrupole_coupling_size_MHz": 14.9, "highest_NQR_line_MHz": 4.37}, "Ti": {"Vzz_1e21_V_per_m2": 0.27, "asymmetry": 0.0, "Vzz_axis": "along c", "isotope": "49Ti", "quadrupole_coupling_size_MHz": 1.63, "highest_NQR_line_MHz": 0.35}}}, "ground_state": {"method": "r²SCAN", "program": "dft", "energy_above_hull_meV_per_atom": 37, "magnetic_order": "none"}, "notes_on_the_results": {"notes": ["At Zr1 and Zr2, a coarser mesh of k-points may change the gradient by up to a quarter, or by 0.04 × 10²¹ V/m² where it is small."]}, "run_times": {"this_property": ["r²SCAN single point with electric field gradients (6 atoms, 3,600 k-points): 9 s on 16 vCPUs (AMD EPYC).", "r²SCAN single point with electric field gradients (6 atoms, 1,872 k-points): 37 s on 4 vCPUs (Intel Xeon).", "Together these used 4.9 vCPU-minutes."]}}